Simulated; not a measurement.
{"formula": "Li4TaNb3O12", "space_group": "R3", "property": "piezoelectric response", "method": {"name": "r²SCAN, from the Berry phases and stresses of strained cells, the Born charges and the vibrations at Γ, at 0 K", "program": "dft", "known_error": "In our tests of r²SCAN on three crystals like wurtzite, d₃₃ was 2 to 20% from the measured one, and a soft crystal's coefficients, or those whose electrons' and atoms' parts largely cancel, can be much further off."}, "notes": ["The coefficients are the independent ones of one domain, in Voigt's notation, with x along a and y in the plane of a and b. e is for a held strain, and d for a free crystal.", "The values leave out spin–orbit coupling.", "The remaining notes are on the crystal's structure and ground state.", "In a wide-gap oxide of Ti, V, Nb, Ta, Mo or W, the gap in r²SCAN is typically 0 to 15% below the measured edge of absorption, by our tests."], "structure": {"cell": {"a": 5.137, "c": 27.725}, "sites": [["Li", "3a", 0, 0, 0], ["Li", "3a", 0, 0, 0.248], ["Li", "3a", 0, 0, 0.4984], ["Li", "3a", 0, 0, 0.7486], ["Ta", "3a", 0, 0, 0.3573], ["Nb", "3a", 0, 0, 0.1076], ["Nb", "3a", 0, 0, 0.6077], ["Nb", "3a", 0, 0, 0.8577], ["O", "9b", 0.0099, 0.3783, 0.4732], ["O", "9b", 0.0105, 0.6318, 0.723], ["O", "9b", 0.0101, 0.6316, 0.2232], ["O", "9b", 0.0108, 0.3799, 0.9732]], "relaxed_in": "r²SCAN", "starting_structure": "an ordered model of a disordered alloy, made by putting other elements into a structure from the Materials Project or the Crystallography Open Database and relaxing it with the learned potential PET-OMat"}, "values": {"largest_longitudinal_e_C_per_m2": 4.77, "largest_longitudinal_d_pC_per_N": 36.7, "largest_shear_d_pC_per_N": 73.2, "size_of_hydrostatic_d_pC_per_N": 6.2, "largest_longitudinal_g_mV_m_per_N": 66.9, "largest_thickness_coupling_k2_percent": 26.1, "largest_shear_thickness_coupling_k2_percent": 47.4, "largest_clamped_film_e31f_C_per_m2": 4.32, "largest_harvesting_figure_GPa": 44.1, "e_C_per_m2": {"e11": 0.02, "e14": 0.03, "e15": 3.71, "e22": -2.51, "e31": 0.37, "e33": 1.78}, "d_pC_per_N": {"d11": 0.3, "d14": 0.3, "d15": 61.4, "d22": -19.9, "d31": -0.6, "d33": 7.4}, "elastic_constants_GPa": {"C11": 214, "C12": 61.5, "C13": 72.8, "C33": 252, "C44": 65.9, "C14": -8.4, "C15": -0.3}}, "ground_state": {"method": "r²SCAN", "program": "dft", "energy_above_hull_meV_per_atom": 1, "magnetic_order": "none"}, "notes_on_the_results": {"notes": ["The longitudinal e is largest in size along (x, y, z) = (0.00, −0.87, 0.50), at +4.77 C/m². Of that, −0.14 comes from the electrons with the atoms held, and +4.91 from the atoms' shifts.", "A plate's most nearly longitudinal thickness vibration has a coupling k² of up to 26.1%, with the plate's normal along (x, y, z) = (0.00, −0.87, 0.50). Along it, the static permittivity with the cell held is 37.3, and the stiffness against stretching is 202 GPa. A shear thickness vibration's k² is up to 47.4%, with the normal along a. Its motion is along (x, y, z) = (0.00, 0.60, 0.80), with an e of 4.48 C/m² in size and a stiffness at zero field of 61.5 GPa. The static permittivity along that normal is 40.8.", "In a film that its substrate holds in the plane, the transverse coefficient e₃₁,f, which is the charge on its faces for a stretch in the plane, is up to 4.32 C/m² in size, with the film's normal along (x, y, z) = (0.53, 0.68, 0.51). With that normal, e₃₁,f is −4.32 C/m² for a stretch along (x, y, z) = (0.06, −0.62, 0.78), against −1.69 for one across that. Of the −4.32, +0.21 comes from the electrons with the atoms held, and −4.53 from the atoms' shifts. The harvesting figure e₃₁,f²/ε is up to 44.1 GPa, with the normal along (x, y, z) = (0.00, 0.73, 0.68), where e₃₁,f is 3.97 C/m² in size and the film's relative permittivity is 40.5.", "In size, the largest longitudinal d is 36.7 pC/N, along (x, y, z) = (0.00, −0.88, 0.47). The largest voltage coefficient g of a plate with electrodes on its faces, which is d over the free crystal's permittivity, both along its normal, is 66.9 mV m/N, along (x, y, z) = (0.00, −0.75, 0.66). The largest shear coefficient of any cut is 73.2 pC/N in size, with the field along a, and the shear in a plane that contains the field. The hydrostatic coefficient, which is the polarisation that an equal pressure on all sides gives, is 6.2 pC/N in size. For a field along the polar axis, in whichever sense gives the larger result, the least of the three principal strain coefficients is −0.6 pC/N. That is no further from zero than its error of 0.8 pC/N, so its sign isn't settled."]}, "run_times": {"this_property": ["r²SCAN DFPT Γ-point phonons, permittivity and Born charges with their ground state (20 atoms, 49 k-points, 49-point k-mesh for the density and further k-points of its own for the field's response): 37 s on 16 vCPUs (AMD EPYC).", "r²SCAN single point with Berry-phase polarisation (20 atoms, 5×5×5 k-mesh): 52 s on 4 vCPUs (Intel Xeon).", "r²SCAN single point with Berry-phase polarisation, 4 runs (20 atoms, 5×5×5 k-mesh): 31 to 41 s each on 16 vCPUs (AMD EPYC), summing to 2.4 min.", "Together these used 51 vCPU-minutes."]}}